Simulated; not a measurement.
{"formula": "Ba3Ca2Ag4", "space_group": "C2/m", "property": "plasma frequency and Fermi velocity", "method": {"name": "r²SCAN", "program": "The DFT code and BoltzTraP2 26.3.1", "known_error": "In our tests on 28 metals, its plasma frequencies missed the measured ones by 13% in the median and were mostly too high, most of all in the magnets Fe and FeSn, at 1.7 and 2.6 times the measured."}, "notes": ["BoltzTraP2 interpolated the bands from 4085 irreducible k-points. The sums over the Fermi surface are at 300 K, without spin–orbit coupling. The plasma frequency is Drude's, unscreened. All electrons are taken to have one mean free path λ, which isn't calculated. Correlations that make electrons heavier are left out.", "These are the figures of the magnetic order that is given, and can change much with that order."], "caution": "The crystal's structure or ground state is in some doubt; see the notes after the results.", "structure": {"cell": {"a": 12.355, "b": 4.703, "c": 11.122, "beta": 97.34}, "sites": [["Ba", "2a", 0, 0, 0], ["Ba", "4i", 0.373, 0, 0.6166], ["Ca", "4i", 0.3229, 0, 0.2162], ["Ag", "4i", 0.0791, 0, 0.61], ["Ag", "4i", 0.283, 0, 0.9372]], "relaxed_in": "r²SCAN", "starting_structure": "a calculated one from the Alexandria database"}, "values": {"plasma_frequency_eV": 2.61, "rms_fermi_velocity_1e5_m_per_s": 3.62, "resistivity_times_mean_free_path_1e-16_ohm_m2": 29.3, "lowest_plasma_frequency_eV": 1.82, "highest_plasma_frequency_eV": 3.06, "resistivity_times_mean_free_path_along_best_axis_1e-16_ohm_m2": 22.3, "resistivity_times_mean_free_path_along_worst_axis_1e-16_ohm_m2": 52.4, "spin_polarisation_of_current_percent": -3}, "ground_state": {"method": "r²SCAN", "program": "dft", "energy_above_hull_meV_per_atom": 59, "magnetic_order": "ferromagnetic", "kind_of_order_is_decided_in_this_method": false}, "notes_on_the_results": {"notes": ["The plasma frequency is 3.06 eV at 15° from the normal to the ab plane, 2.78 along b and 1.82 at 15° from a, with a root mean square of 2.61.", "The resistivity times λ is 22.3 × 10⁻¹⁶ Ω m² at 10° from the normal to the ab plane, 25.9 along b and 52.4 at 10° from a, with a harmonic mean of 29.3.", "The mean plasma frequency is 1.82 eV for the majority spin and 1.87 eV for the minority spin, which add in squares. In these sums the two spins have 0.40 and 0.30 states per eV and atom, with root-mean-square velocities of 3.33 and 3.98 × 10⁵ m/s. With one relaxation time, the current's spin polarisation is 3%, in favour of the minority spin.", "The remaining notes are on the crystal's structure and ground state.", "The magnetic order is undecided, since no order with opposed spins was tried. DFT often gives a metal weak moments that the real one lacks, so this one's may not be real."]}, "run_times": {"this_property": ["r²SCAN single point with band energies, 17 runs (9 atoms, 288 k-points, spin-polarised): from 41 s (bands at 69 k-points) to 83 s (bands at 470 k-points) on 16 vCPUs (AMD EPYC), summing to 18 min.", "BoltzTraP2, band interpolation and Boltzmann transport, 4 runs (9 atoms, 13 bands): from 4 s (69 irreducible k-points) to 13 s (1,411 irreducible k-points) on 4 vCPUs (AMD EPYC), summing to 27 s.", "BoltzTraP2, band interpolation and Boltzmann transport (9 atoms, 13 bands, 4,085 irreducible k-points): 60 s on 32 vCPUs (AMD EPYC).", "Together these used 5.3 vCPU-hours."]}}